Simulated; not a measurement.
{"material": "Hf0.75Zr0.25O2, stress-free", "series": ["Fluorite oxides, in a cell of 32 formula units, stress-free: the host changes"], "method": "Plane-wave PAW DFT in our DFT code, with static nuclei, in a neutral periodic cell of 32 formula units, Hf24Zr8O64. Structures were searched with the learned potential PET-MAD, which also proposed the steps, and relaxed on r²SCAN+rVV10's forces at the k-point (¼, ¼, ¼). Values in r²SCAN, PBEsol and LDA are each relaxed again in that functional, on its own lattice, and HSE06's are single points on the r²SCAN+rVV10 structures. Energies, gaps and charges are taken on four k-points that include Γ, after a search for lower electronic states, which also tries spin in the main method, and in the others if the gap is narrow. A gap is between the last filled and the first empty level there, a defect's included. The smooth cutoff is centred at 570 eV, or 510 eV in HSE06. The cell's edges are free and its angles held, but for the monoclinic phase's own. The polar phase's long axis is a, its polar and spacer layers alternate along b, and its polar axis is c. Space groups are those of the pure oxides. Each phase was tested for a plateau by relaxing its atoms further, towards 0.001 eV/Å, and then its cell if they moved, and any fall of over 0.5 meV per formula unit was kept. The cations are in one fixed quasi-random arrangement. Coordinations are Hoppe's effective ones, with their weighted bond lengths. Two cells' levels are lined up by the mean electrostatic potential at their O atoms. There is no vibrational, surface or interface energy.", "known_errors": ["The checks against measurements give mean differences, for r²SCAN+rVV10 unless another method is named. Our marks were set beforehand. A value's is in brackets, and changes between compositions or stresses have to be within 50% of their size, with 80% going the right way.", "The polar phase's lattice constants, against measured ones of HfO2 with Ce, Y or Zr and of ZrO2: 0.6% off on 16 values (mark 1%). This met our marks.", "The HSE06 gap, against a film of Hf0.5Zr0.5O2: 6% too high on 1 value (mark 10%). This met our marks.", "The tetragonal phase's energy over the monoclinic's at 0 K, against the heats of that change in hot HfO2 and ZrO2: 28% too high on 2 values (mark 30%); the change is 98% off. This missed our marks.", "Whether the dopants with which one lab found a high remanent polarisation (Y, La, Sr, Ba, Nd, Sm and Er) favour polar over monoclinic HfO2, at 6.25%, more than those with a low one (Al, Ga, In, Mg, Co and Ni): 42 of 42 pairs go the right way. This met our marks. The order within either group wasn't tested.", "Which way HfO2's phases move with more Y, Sr, Ba, Mg or Ce, against experiment: 5 of 6 go the right way. This met our marks. The wrong one is Mg's.", "Other dopants weren't checked, nor the effects of vacancies or strain.", "VASP's r²SCAN+rVV10 differs by 6% on 23 energies (of 36 meV per formula unit on average).", "In undoped crystals, on 33 energies (of 47 meV per formula unit on average), the differences from the RPA are 6% for r²SCAN+rVV10, 33% for r²SCAN, 13% for PBEsol, 35% for LDA and 50% for HSE06.", "A doped cell's stress-free phases are searched twice, the second time harder. So a lower form may remain.", "Another quasi-random arrangement of the dopants changed 84 energies between phases by 24% on average, and 28 meV per formula unit at most."], "energy_over_the_polar_phase_meV_per_formula_unit": {"monoclinic (P2₁/c)": {"r²SCAN+rVV10": -41.5, "r²SCAN": -58.7, "PBEsol": -58.6, "LDA": -46.8, "HSE06": -67.5, "methods_agree_on_the_sign": "yes"}, "antipolar orthorhombic (Pbca)": {"r²SCAN+rVV10": -18.3, "r²SCAN": -14.5, "PBEsol": -15.4, "LDA": -17.3, "HSE06": -12.0, "methods_agree_on_the_sign": "yes"}, "tetragonal (P4₂/nmc)": {"r²SCAN+rVV10": 67.5, "r²SCAN": 69.4, "PBEsol": 62.8, "LDA": 53.7, "HSE06": 65.6, "methods_agree_on_the_sign": "yes"}, "non-polar orthorhombic (Pbcn)": {"r²SCAN+rVV10": 77.3, "r²SCAN": 33.6, "PBEsol": 74.2, "LDA": 133.8, "HSE06": 7.4, "methods_agree_on_the_sign": "yes"}}, "lowest_of_these": {"r²SCAN+rVV10": "monoclinic", "r²SCAN": "monoclinic", "PBEsol": "monoclinic", "LDA": "monoclinic", "HSE06": "monoclinic"}, "phases": {"polar orthorhombic (Pca2₁)": {"search": "PET-MAD relaxed 1 start, of which 1 kept this phase, and r²SCAN+rVV10 refined 1.", "r²SCAN+rVV10": {"a_b_c_A": [5.241, 5.029, 5.053], "volume_per_cation_site_A3": 33.3, "by_element": {"Hf": {"coordination": 6.8, "bond_A": 2.133, "bader_charge_e": 2.73}, "Zr": {"coordination": 6.8, "bond_A": 2.144, "bader_charge_e": 2.69}, "O": {"coordination": 3.4, "bond_A": 2.134, "bader_charge_e": -1.36}}, "mean_anion_shifts_from_fluorite_A": {"tetragonal_along_a": 0.352, "polar_along_c": 0.287, "antipolar_along_c": 0.284}}, "r²SCAN": {"a_b_c_A": [5.257, 5.04, 5.069]}, "PBEsol": {"a_b_c_A": [5.235, 5.026, 5.049]}, "LDA": {"a_b_c_A": [5.19, 4.987, 5.006]}, "gap_eV": {"r²SCAN+rVV10": 4.68, "r²SCAN": 4.67, "PBEsol": 4.12, "LDA": 4.14, "HSE06": 5.82}}, "monoclinic (P2₁/c)": {"search": "PET-MAD relaxed 1 start, of which 1 kept this phase, and r²SCAN+rVV10 refined 1.", "r²SCAN+rVV10": {"a_b_c_A": [5.268, 5.099, 5.196], "angles_deg": [90.0, 90.0, 99.2], "volume_per_cation_site_A3": 34.44, "by_element": {"Hf": {"coordination": 6.7, "bond_A": 2.127, "bader_charge_e": 2.72}, "Zr": {"coordination": 6.7, "bond_A": 2.138, "bader_charge_e": 2.68}, "O": {"coordination": 3.4, "bond_A": 2.131, "bader_charge_e": -1.36}}}, "r²SCAN": {"a_b_c_A": [5.303, 5.123, 5.192], "angles_deg": [90.0, 90.0, 99.5]}, "PBEsol": {"a_b_c_A": [5.28, 5.106, 5.183], "angles_deg": [90.0, 90.0, 99.6]}, "LDA": {"a_b_c_A": [5.221, 5.057, 5.152], "angles_deg": [90.0, 90.0, 99.5]}, "gap_eV": {"r²SCAN+rVV10": 4.4, "r²SCAN": 4.39, "PBEsol": 3.81, "LDA": 3.81, "HSE06": 5.51}, "last_filled_and_first_empty_levels'_shifts_from_the_polar_phase_eV": {"HSE06": [0.03, -0.28]}}, "antipolar orthorhombic (Pbca)": {"search": "PET-MAD relaxed 1 start, of which 1 kept this phase, and r²SCAN+rVV10 refined 1.", "r²SCAN+rVV10": {"a_b_c_A": [5.229, 5.002, 5.057], "volume_per_cation_site_A3": 33.06, "by_element": {"Hf": {"coordination": 6.9, "bond_A": 2.135, "bader_charge_e": 2.73}, "Zr": {"coordination": 6.8, "bond_A": 2.147, "bader_charge_e": 2.69}, "O": {"coordination": 3.5, "bond_A": 2.136, "bader_charge_e": -1.36}}}, "r²SCAN": {"a_b_c_A": [5.239, 5.016, 5.071]}, "PBEsol": {"a_b_c_A": [5.226, 4.999, 5.052]}, "LDA": {"a_b_c_A": [5.185, 4.958, 5.009]}, "gap_eV": {"r²SCAN+rVV10": 4.62, "r²SCAN": 4.6, "PBEsol": 4.05, "LDA": 4.07, "HSE06": 5.77}, "last_filled_and_first_empty_levels'_shifts_from_the_polar_phase_eV": {"HSE06": [-0.12, -0.18]}}, "tetragonal (P4₂/nmc)": {"search": "PET-MAD relaxed 1 start, of which 1 kept this phase, and r²SCAN+rVV10 refined 1.", "r²SCAN+rVV10": {"a_b_c_A": [5.184, 5.055, 5.055], "volume_per_cation_site_A3": 33.11, "by_element": {"Hf": {"coordination": 6.6, "bond_A": 2.14, "bader_charge_e": 2.74}, "Zr": {"coordination": 6.7, "bond_A": 2.152, "bader_charge_e": 2.7}, "O": {"coordination": 3.3, "bond_A": 2.143, "bader_charge_e": -1.36}}}, "r²SCAN": {"a_b_c_A": [5.207, 5.066, 5.067]}, "PBEsol": {"a_b_c_A": [5.171, 5.051, 5.051]}, "LDA": {"a_b_c_A": [5.104, 5.01, 5.01]}, "gap_eV": {"r²SCAN+rVV10": 4.98, "r²SCAN": 4.99, "PBEsol": 4.37, "LDA": 4.29, "HSE06": 6.12}, "last_filled_and_first_empty_levels'_shifts_from_the_polar_phase_eV": {"HSE06": [-0.19, 0.11]}}, "non-polar orthorhombic (Pbcn)": {"search": "PET-MAD relaxed 1 start, of which 1 kept this phase, and r²SCAN+rVV10 refined 1.", "r²SCAN+rVV10": {"a_b_c_A": [5.708, 4.924, 5.206], "volume_per_cation_site_A3": 36.58, "by_element": {"Hf": {"coordination": 5.9, "bond_A": 2.082, "bader_charge_e": 2.74}, "Zr": {"coordination": 5.8, "bond_A": 2.095, "bader_charge_e": 2.71}, "O": {"coordination": 2.9, "bond_A": 2.085, "bader_charge_e": -1.37}}}, "r²SCAN": {"a_b_c_A": [5.738, 4.925, 5.226]}, "PBEsol": {"a_b_c_A": [5.707, 4.924, 5.2]}, "LDA": {"a_b_c_A": [5.629, 4.907, 5.146]}, "gap_eV": {"r²SCAN+rVV10": 5.22, "r²SCAN": 5.16, "PBEsol": 4.63, "LDA": 4.72, "HSE06": 6.36}, "last_filled_and_first_empty_levels'_shifts_from_the_polar_phase_eV": {"HSE06": [-0.42, 0.12]}}}, "r²SCAN+rVV10_structure_of_the_polar_phase": {"cell_A": [[10.481, 0.0, 0.0], [0.0, 10.059, 0.0], [0.0, 0.0, 10.106]], "fractional_positions": {"Hf": "0.0160 0.0092 0.9997; 0.0159 0.0091 0.5000; 0.9836 0.2411 0.7496; 0.0161 0.5091 0.5006; 0.9838 0.7415 0.2506; 0.2339 0.0097 0.7495; 0.2668 0.2407 0.9994; 0.2663 0.2418 0.5004; 0.2338 0.5083 0.7501; 0.2661 0.7411 0.5003; 0.5167 0.0086 0.9999; 0.4839 0.2412 0.2500; 0.4839 0.2417 0.7503; 0.5165 0.5086 0.9996; 0.5161 0.5091 0.5005; 0.4845 0.7407 0.2498; 0.4838 0.7412 0.7503; 0.7337 0.0087 0.2501; 0.7335 0.0090 0.7501; 0.7656 0.2404 0.9993; 0.7661 0.2414 0.5007; 0.7333 0.5089 0.7501; 0.7661 0.7418 0.0007; 0.7662 0.7415 0.5001", "Zr": "0.9842 0.2409 0.2499; 0.0151 0.5080 0.9994; 0.9838 0.7422 0.7497; 0.2344 0.0080 0.2499; 0.2348 0.5084 0.2500; 0.2657 0.7415 0.9994; 0.5156 0.0084 0.4999; 0.7342 0.5082 0.2501", "O": "0.1333 0.1444 0.1239; 0.1168 0.1448 0.3761; 0.1329 0.1458 0.6251; 0.1170 0.1452 0.8746; 0.0651 0.4110 0.1820; 0.1828 0.4105 0.4329; 0.0654 0.4112 0.6822; 0.1850 0.4101 0.9312; 0.1328 0.6453 0.1261; 0.1166 0.6456 0.3761; 0.1337 0.6443 0.6249; 0.1171 0.6438 0.8747; 0.0654 0.9104 0.1804; 0.1836 0.9107 0.4330; 0.0657 0.9124 0.6813; 0.1838 0.9116 0.9302; 0.3843 0.1053 0.1244; 0.3667 0.1071 0.3752; 0.3824 0.1063 0.6257; 0.3672 0.1048 0.8749; 0.3152 0.3377 0.1807; 0.4332 0.3407 0.4305; 0.3162 0.3397 0.6813; 0.4343 0.3390 0.9311; 0.3845 0.6048 0.1249; 0.3674 0.6059 0.3758; 0.3830 0.6055 0.6253; 0.3676 0.6042 0.8746; 0.3166 0.8382 0.1823; 0.4335 0.8392 0.4305; 0.3160 0.8398 0.6813; 0.4348 0.8396 0.9309; 0.6332 0.1448 0.1251; 0.6174 0.1459 0.3750; 0.6332 0.1458 0.6260; 0.6169 0.1450 0.8753; 0.5648 0.4105 0.1807; 0.6830 0.4107 0.4330; 0.5654 0.4114 0.6818; 0.6841 0.4105 0.9313; 0.6328 0.6452 0.1250; 0.6165 0.6455 0.3760; 0.6329 0.6455 0.6255; 0.6167 0.6451 0.8754; 0.5658 0.9108 0.1813; 0.6843 0.9105 0.4308; 0.5661 0.9110 0.6828; 0.6845 0.9113 0.9317; 0.8822 0.1039 0.1245; 0.8662 0.1047 0.3756; 0.8829 0.1054 0.6250; 0.8670 0.1045 0.8747; 0.8150 0.3387 0.1795; 0.9325 0.3402 0.4322; 0.8156 0.3392 0.6822; 0.9340 0.3375 0.9311; 0.8832 0.6067 0.1255; 0.8674 0.6059 0.3760; 0.8822 0.6046 0.6252; 0.8651 0.6056 0.8753; 0.8155 0.8392 0.1824; 0.9340 0.8396 0.4318; 0.8152 0.8402 0.6805; 0.9338 0.8394 0.9326"}}, "run_times": ["one phase's search with PET-MAD, and its r²SCAN+rVV10 relaxations in our DFT code, 5 runs (96 atoms): 64 to 107 s each on 4 vCPUs (AMD EPYC).", "tighter r²SCAN+rVV10 relaxations of the phases in our DFT code, 5 runs (96 atoms): 62 to 140 s each on 8 vCPUs (Intel Xeon).", "r²SCAN+rVV10 single points in our DFT code, with a search for lower electronic states and Bader charges (96 atoms): 1,273 s on 8 vCPUs (AMD EPYC).", "the phases, bands and saddle relaxed again in r²SCAN, in our DFT code, with steps from PET-MAD (96 atoms): 1,996 s on 4 vCPUs (AMD EPYC).", "tighter r²SCAN relaxations of the phases in our DFT code (96 atoms): 680 s on 8 vCPUs (Intel Xeon).", "r²SCAN single points in our DFT code, with a search for lower electronic states (96 atoms): 529 s on 8 vCPUs (AMD EPYC).", "the phases, bands and saddle relaxed again in PBEsol, in our DFT code, with steps from PET-MAD (96 atoms): 1,335 s on 4 vCPUs (AMD EPYC).", "tighter PBEsol relaxations of the phases in our DFT code (96 atoms): 221 s on 8 vCPUs (Intel Xeon).", "PBEsol single points in our DFT code, with a search for lower electronic states (96 atoms): 133 s on 8 vCPUs (AMD EPYC).", "the phases, bands and saddle relaxed again in LDA, in our DFT code, with steps from PET-MAD (96 atoms): 1,673 s on 4 vCPUs (AMD EPYC).", "tighter LDA relaxations of the phases in our DFT code (96 atoms): 398 s on 8 vCPUs (Intel Xeon).", "LDA single points in our DFT code, with a search for lower electronic states (96 atoms): 120 s on 8 vCPUs (AMD EPYC).", "HSE06 single points in our DFT code, with a search for lower electronic states (96 atoms): 88 s on one H200.", "r²SCAN+rVV10 single points in our DFT code, with a search for lower electronic states (96 atoms): 87 s on 16 vCPUs (AMD EPYC).", "HSE06 single points in our DFT code, with a search for lower electronic states (96 atoms): 88 s on one H100."]}